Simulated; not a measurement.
{"guest": "F", "face": "Pd(100)", "about": "F on the face and between the atoms under it. That bears on whether it gathers at the face of a growing film of Pd, or is buried in it.", "coverage": "1 F atom in the cell, or 1.6 on each nm²", "method": "Plane-wave PAW DFT in VASP 6.6.1, with its usual datasets at 450 eV. rev-vdW-DF2 made the structures, from the proposals of the learned potential PET-MAD. RPBE, BEEF-vdW and r²SCAN+rVV10 are single points on those, with all lengths scaled to each one's own lattice. The face is an ideal one, in a small cell with no other defect, and energies are electronic unless they say otherwise. The slab is Pd48, 9.7 Å thick with its lowest 16 atoms held, in a cell of 0.61 nm² by 23.3 Å. Its k-mesh is 3×3 for structures and 5×5 for energies, which are extrapolated from a Gaussian smearing of 0.2 eV, and have a dipole correction. The slab's runs have no spin, and each state was tested for a magnet from one start in rev-vdW-DF2. Against rev-vdW-DF2's, lengths are +1.8% in RPBE, +1.8% in BEEF-vdW, -0.3% in r²SCAN+rVV10. A depth is measured from the surface that a ball of radius 4 Å traces as it rolls over the film's nuclei. An atom is on the face where that is negative, shallow down to 2.15 Å, and deep from there to 4.3 Å.", "search": "PET-MAD relaxed 67 starts of the atom, on the face and under it, and found 7 minima that leave the other atoms on their sites. DFT relaxed the lowest few of each zone, and also started in up to three shallow holes where PET-MAD has no minimum. A zone's state is the lowest that ended there. Any structure in which whole planes of the film had slid was set aside, even if lower, since these values are for the unfaulted film.", "known_errors": ["Our check against measurements, mostly quoted ones, had only lone atoms in pure metals, with no halogen and only two on a lattice site. It added the interstitials' zero-point energies. For the deepest H's energy against the enthalpy of solution in the bulk, in 14 cases (H), rev-vdW-DF2 was off by a mean 0.11 eV (24% of their mean size), and by 21% in the changes between them, which met our mark. The first figure is 42% in RPBE, 52% in BEEF-vdW and 23% in r²SCAN+rVV10. For the face's state against the deepest, beside the enthalpy of segregation, in 15 cases (C, S, Si and H), rev-vdW-DF2 was off by a mean 0.29 eV (23% of their mean size), and by 56% in the changes between them, which missed our mark. The first figure is 25% in RPBE, 25% in BEEF-vdW and 30% in r²SCAN+rVV10. Those on a lattice site were off by 0.70 eV (50%) and 0.75 eV (79%), against measurements that we had marked beforehand as weak.", "In random samples, the differences between a case's states and tops moved by a mean 0.01 eV (1% of their mean size) and at most 0.10 eV, in 174 cases, with two more k-points each way in rev-vdW-DF2. Lone atoms' formation energies then moved by a mean 0.01 eV (1% of their mean size) and at most 0.14 eV, in 171 cases. The Bader charges' grid wasn't tested.", "Our DFT code, a second code with its own datasets, differed on the energies between states and tops by a mean 0.02 eV (1% of their mean size) and at most 0.14 eV, in 122 cases, and in r²SCAN+rVV10 by a mean 0.02 eV (1% of their mean size) and at most 0.15 eV, in 122 cases. It didn't repeat the formation energies.", "On lattice sites, a larger slab moved those differences in rev-vdW-DF2 by a mean 0.11 eV (13% of their mean size) and at most 0.53 eV, in 18 cases, and the formation energies by a mean 0.09 eV (5% of their mean size) and at most 0.59 eV, in 20 cases.", "Between the atoms, a larger slab moved those differences in rev-vdW-DF2 by a mean 0.08 eV (4% of their mean size) and at most 0.37 eV, in 9 cases, and the formation energies by a mean 0.05 eV (4% of their mean size) and at most 0.20 eV, in 9 cases.", "With three times the starts, on the same potential, 1 of 119 states and 1 of 15 tops were new or over 0.05 eV lower."], "states": {"on the face": {"formation_energy_eV": {"from": "HF less ½ H2, in the gas", "rev-vdW-DF2": 0.21, "RPBE": 0.47, "BEEF-vdW": 0.28, "r²SCAN+rVV10": 0.06, "range": "0.41 eV, 161% of their mean size", "signs": "agree"}, "in_rev-vdW-DF2": {"depth_Å": -1.82, "height_over_the_clean_face's_outermost_atoms_Å": 1.59, "nearest_neighbours_Å": {"Pd": [2.12, 2.12]}, "bader_charge_e": -0.59, "largest_move_of_a_film_atom_Å": 0.1, "strain_energy_of_the_film_without_its_guests_on_the_structures_mesh_eV": 0.05, "wavenumbers_cm-1": "57 216 331", "it_and_its_neighbours_Å": "F 0.00 0.00 1.59; Pd -1.01 1.06 0.05; Pd 1.06 -1.01 0.05"}}, "shallow": "No minimum was found that leaves the other atoms on their sites. DFT's starts there ended 3 on the face. The lowest structure at that depth, with one of the film's atoms moved by over 1.5 Å, lies +3.01 eV from the state on the face, in rev-vdW-DF2 on the structures' mesh.", "deep": "No minimum was found that leaves the other atoms on their sites. DFT's starts there ended 2 with one of the film's atoms moved by over 1.5 Å."}, "run_times": ["rev-vdW-DF2 single points on a crystal at several volumes in VASP (1 atoms): 374 s on 16 vCPUs (AMD EPYC).", "RPBE single points on a crystal at several volumes in VASP (1 atoms): 25 s on 16 vCPUs (AMD EPYC).", "BEEF-vdW single points on a crystal at several volumes in VASP (1 atoms): 225 s on 16 vCPUs (Intel Xeon).", "r²SCAN+rVV10 single points on a crystal at several volumes in VASP (1 atoms): 84 s on 16 vCPUs (AMD EPYC).", "a search with the learned potential PET-MAD, 3 runs (48 to 49 atoms): 53 to 228 s each on 16 vCPUs (AMD EPYC).", "rev-vdW-DF2 relaxation of a slab in VASP, with the learned potential PET-MAD choosing the steps, 10 runs (48 to 49 atoms): 450 to 4,196 s each on 16 vCPUs (AMD EPYC, Intel Xeon).", "rev-vdW-DF2 single point on a slab in VASP, with Bader's charges by critic2, 3 runs (48 to 49 atoms): 586 to 806 s each on 16 vCPUs (AMD EPYC, Intel Xeon).", "RPBE, BEEF-vdW and r²SCAN+rVV10 single points on a slab in VASP, 2 runs (48 to 49 atoms): 2,596 to 3,142 s each on 16 vCPUs (AMD EPYC, Intel Xeon).", "rev-vdW-DF2 test for spin in VASP (48 atoms): 1,107 s on 16 vCPUs (AMD EPYC).", "rev-vdW-DF2 test for spin, force constants of a guest, and single point without it in VASP (49 atoms): 1,916 s on 16 vCPUs (Intel Xeon).", "rev-vdW-DF2 relaxation of a molecule, and its single points in four functionals, in VASP, 2 runs (2 atoms): 132 to 278 s each on 16 vCPUs (AMD EPYC, Intel Xeon)."]}